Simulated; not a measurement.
{"series": "Loss of Me from TiMeₙCp₄₋ₙ as a radical, in the gas", "what_changes": "the number of Me ligands, n", "about": "These values are gathered from the members' own records, and the series may have further members that aren't given here. A pair of members is compared in the methods that have both. The methods disagree on it if two put it in opposite orders, each by more than any stated margin, and it's otherwise too close to tell if one is within that margin. Signs are counted likewise. A percentage is null where the mean size is within the margin. Agreement between methods doesn't show that they're right.", "quantities": [{"quantity": "the reaction's enthalpy at 298 K, in kJ/mol", "methods_and_checks": ["Single points, in Gaussian bases, on PBE0-D3(BJ) structures, with shared vibrational and spin–orbit terms. CCSD(T) is in a triple-zeta basis, with MP2's correction to quadruple zeta. A member may never have been made. The check that follows covers only the members that are marked as within it. On 30 measured transition metals' bond enthalpies (nearly all to F, Cl or methyl, and none of them to Zr or Hf), ωB97M-V is off by a mean of 18 kJ/mol (4.8%), and passes the marks that were set beforehand."], "members": [{"member": "TiCp2Me2", "note": "It's within the check.", "ωB97M-V": 165.9, "PBE0-D3(BJ)": 165.6, "r²SCAN-D4": 171.1, "ωB97M(2)": 189.9, "CCSD(T)": 190.2}, {"member": "TiCpMe3", "note": "It's within the check.", "ωB97M-V": 226.3, "PBE0-D3(BJ)": 227.2, "r²SCAN-D4": 236.3, "ωB97M(2)": 241.1, "CCSD(T)": 242.3}, {"member": "TiMe4", "note": "It's within the check.", "ωB97M-V": 255.4, "PBE0-D3(BJ)": 255.0, "r²SCAN-D4": 262.1, "ωB97M(2)": 264.1, "CCSD(T)": 267.8}], "agreement": {"margin": 4.0, "all methods": {"on_each_member's_sign": {"agree": 3, "disagree": 0}, "on_each_pair's_order": {"agree": 3, "disagree": 0}}, "PBE0-D3(BJ) against ωB97M-V": {"on_each_member's_sign": {"agree": 3, "disagree": 0}, "on_each_pair's_order": {"agree": 3, "disagree": 0}, "mean_difference": 0.0667, "mean_absolute_difference_as_percent_of_the_mean_size": 0.2, "mean_absolute_difference_in_changes_between_members_as_percent_of_their_mean_size": 1.5}, "r²SCAN-D4 against ωB97M-V": {"on_each_member's_sign": {"agree": 3, "disagree": 0}, "on_each_pair's_order": {"agree": 3, "disagree": 0}, "mean_difference": 7.3, "mean_absolute_difference_as_percent_of_the_mean_size": 3.4, "mean_absolute_difference_in_changes_between_members_as_percent_of_their_mean_size": 5.4}, "ωB97M(2) against ωB97M-V": {"on_each_member's_sign": {"agree": 3, "disagree": 0}, "on_each_pair's_order": {"agree": 3, "disagree": 0}, "mean_difference": 15.8, "mean_absolute_difference_as_percent_of_the_mean_size": 7.3, "mean_absolute_difference_in_changes_between_members_as_percent_of_their_mean_size": 17.1}, "CCSD(T) against ωB97M-V": {"on_each_member's_sign": {"agree": 3, "disagree": 0}, "on_each_pair's_order": {"agree": 3, "disagree": 0}, "mean_difference": 17.6, "mean_absolute_difference_as_percent_of_the_mean_size": 8.1, "mean_absolute_difference_in_changes_between_members_as_percent_of_their_mean_size": 13.3}}}, {"quantity": "the length of the bond that breaks, in Å", "methods_and_checks": ["Relaxed in PBE0-D3(BJ), in the DFT code. On 33 measured gas-phase bond lengths, PBE0-D3(BJ) is off by a mean of 0.009 Å (0.5%), and passes the marks that were set beforehand."], "members": [{"member": "TiCp2Me2", "PBE0-D3(BJ)": 2.148}, {"member": "TiCpMe3", "PBE0-D3(BJ)": 2.082}, {"member": "TiMe4", "PBE0-D3(BJ)": 2.063}]}]}